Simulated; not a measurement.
{"formula": "La5Ge2Si", "space_group": "I4/mcm", "property": "electric field gradients and quadrupole couplings", "method": {"name": "r²SCAN", "program": "dft", "known_error": "These runs use the DFT code's usual PAW data, as the ground state did."}, "notes": ["The gradients are for atoms at rest. Vzz is the tensor's principal value of largest size. A coupling is the size of eQVzz/h, for the isotope's tabulated quadrupole moment Q (Stone, IAEA, INDC(NDS)-0833, 2021). A site's number counts its element's sites in the structure's order.", "The gradients are those of the magnetic state, whose order, uneven filling of the orbitals or slight distortion can give a site a gradient or an asymmetry that the structure's symmetry forbids. Where it makes a site's atoms differ, the largest is given. An NQR line leaves out the hyperfine field of that order, which would split it.", "The remaining notes are on the crystal's structure and ground state.", "r²SCAN can give a metal moments that are too large, or that the real one lacks, and can choose the wrong order."], "caution": "Some of these results are doubtful; see the notes after them.", "structure": {"cell": {"a": 8.117, "c": 13.987}, "sites": [["La", "4c", 0, 0, 0], ["La", "16l", 0.1756, 0.6756, 0.1486], ["Ge", "8h", 0.3795, 0.8795, 0], ["Si", "4a", 0, 0, 0.25]], "relaxed_in": "r²SCAN", "starting_structure": "a calculated one from the Alexandria database"}, "values": {"sites": {"La1": {"Vzz_1e21_V_per_m2": 10.9, "asymmetry": 0.0, "Vzz_axis": "along c (towards a neighbouring Si)", "isotope": "139La", "quadrupole_coupling_size_MHz": 54.5, "highest_NQR_line_MHz": 11.7}, "La2": {"Vzz_1e21_V_per_m2": 11.7, "asymmetry": 0.32, "Vzz_axis": "at 63° to its shortest bond (to Ge)", "isotope": "139La", "quadrupole_coupling_size_MHz": 58.4, "highest_NQR_line_MHz": 12.4}, "Ge": {"Vzz_1e21_V_per_m2": 9.93, "asymmetry": 0.43, "isotope": "73Ge", "quadrupole_coupling_size_MHz": 47.1, "highest_NQR_line_MHz": 7.73}, "Si": {"Vzz_1e21_V_per_m2": -0.17, "asymmetry": 0.0}}}, "ground_state": {"method": "r²SCAN", "program": "dft", "energy_above_hull_meV_per_atom": 43, "magnetic_order": "ferromagnetic"}, "notes_on_the_results": {"notes": ["At Ge and Si, a coarser mesh of k-points may change the gradient by up to a quarter, or by 0.04 × 10²¹ V/m² where it is small."]}, "run_times": {"this_property": ["r²SCAN single point with electric field gradients (16 atoms, 432 k-points, spin-polarised): 5.5 min on 16 vCPUs (Intel Xeon).", "r²SCAN single point with electric field gradients on a coarser k-mesh as a check (16 atoms, 200 k-points, spin-polarised): 3.9 min on 4 vCPUs (Intel Xeon).", "Together these used 1.7 vCPU-hours."]}}